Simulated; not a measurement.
{"formula": "Ba3MgGe2O8", "space_group": "P-3m1", "property": "band gap", "method": {"name": "HSE06, without phonons or spin–orbit coupling, but for the values that name the coupling", "program": "dft"}, "structure": {"cell": {"a": 5.728, "c": 7.385}, "sites": [["Ba", "1a", 0, 0, 0], ["Ba", "2d", "1/3", "2/3", 0.3395], ["Mg", "1b", 0, 0, 0.5], ["Ge", "2d", "1/3", "2/3", 0.7715], ["O", "2d", "1/3", "2/3", 0.0041], ["O", "6i", 0.1689, 0.8311, 0.6773]], "relaxed_in": "r²SCAN", "starting_structure": "a calculated one from the Alexandria database"}, "values": {"band_gap_eV": 5.83, "gap_type": "indirect", "valence_top_at": "K", "conduction_bottom_at": "Γ", "least_direct_gap_eV": 5.96, "least_direct_gap_at": "Γ", "band_gap_with_spin_orbit_eV": 5.83}, "ground_state": {"method": "r²SCAN", "program": "dft", "energy_above_hull_meV_per_atom": 8, "band_gap_eV": 4.84, "magnetic_order": "none"}, "notes_on_the_results": {"notes": ["Spin–orbit coupling doesn't change the gap in r²SCAN on this structure, and so is taken not to change HSE06's."], "on_the_method": {"known_error": "In our tests on crystals other than halides to which it gave 4 to 6 eV, HSE06 missed 14 measured band gaps by 0.4 eV on average, nearly always too narrow, and 28 edges of absorption by as much, either way."}}, "run_times": {"this_property": ["HSE06 single point with band energies (14 atoms, 36 k-points, bands at 4 k-points): 20 s on 16 vCPUs (AMD EPYC).", "r²SCAN+SOC single point with band energies (14 atoms, 48 k-points, with a search for the band edges over many further k-points): 8 s on 16 vCPUs (AMD EPYC).", "Together these used 7.5 vCPU-minutes.", "Of these, the runs added for a study of the band edges with spin–orbit coupling (methods run: r²SCAN+SOC) used 2.1 vCPU-minutes.", "A calculation may also rest on runs that weren't added for it."]}}